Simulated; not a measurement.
{"formula": "Y2MoRu5B2", "space_group": "P4/mbm", "property": "Mössbauer parameters", "of": {"nucleus": "99Ru"}, "method": {"name": "r²SCAN", "program": "dft", "known_error": "In our tests its isomer shifts missed 11 measured ones by 0.06 mm/s on average, of a range of 1.9."}, "notes": ["The parameters are for atoms at rest. Velocities are for the γ ray of 89.4 keV. The coupling is eQVzz, for the excited level's tabulated quadrupole moment Q of +231 mb (Stone, IAEA, INDC(NDS)-0833, 2021). A site's number counts its element's sites in the structure's order.", "The isomer shift is against Ru metal, from the density at the nucleus by a straight line that is fitted to the measured shifts of 11 sites. Four of those are complex ions, which we calculated in salts of our own choice. We haven't compared this nucleus's calculated couplings with measured ones."], "structure": {"cell": {"a": 9.583, "c": 3.089}, "sites": [["Y", "4g", 0.1751, 0.6751, 0], ["Mo", "2a", 0, 0, 0], ["Ru", "2c", 0, 0.5, 0.5], ["Ru", "8j", 0.0697, 0.2154, 0.5], ["B", "4g", 0.3799, 0.8799, 0]], "relaxed_in": "r²SCAN", "starting_structure": "a calculated one from the Alexandria database"}, "values": {"sites": {"Ru1": {"isomer_shift_mm_per_s": -0.17, "quadrupole_coupling_mm_per_s": -0.62, "Vzz_1e21_V_per_m2": -8.04, "asymmetry": 0.61, "Vzz_axis": "at right angles to c"}, "Ru2": {"isomer_shift_mm_per_s": -0.15, "quadrupole_coupling_mm_per_s": -0.24, "Vzz_1e21_V_per_m2": -3.12, "asymmetry": 0.35, "Vzz_axis": "at right angles to c"}}, "mean_isomer_shift_mm_per_s": -0.15}, "ground_state": {"method": "r²SCAN", "program": "dft", "energy_above_hull_meV_per_atom": 0, "magnetic_order": "none"}, "notes_on_the_results": {"notes": ["At Ru2, a coarser mesh of k-points changes the quadrupole coupling by 0.02 mm/s.", "By Löwdin's projections, Ru1's d orbitals hold 7.30 electrons, and dxy + dx²−y² − (dxz + dyz)/2 − dz² is +0.25, with z along the axis of Vzz; Ru2's d orbitals hold 7.30 electrons, and dxy + dx²−y² − (dxz + dyz)/2 − dz² is +0.20, with z along the axis of Vzz. These counts move charge from anions to cations, so they compare only between sites with like neighbours, and to about 0.03 electron. A positive imbalance makes Vzz more positive, but uneven p orbitals, which aren't counted, often outweigh it."]}, "run_times": {"this_property": ["r²SCAN single point with electric field gradients, 2 runs (20 atoms): 9 s (324 k-points) and 26 s (650 k-points) on 16 vCPUs.", "r²SCAN single point (20 atoms, 324 k-points): 27 s on 16 vCPUs (Intel Xeon).", "Together these used 17 vCPU-minutes."]}}